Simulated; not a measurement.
{"formula": "TaMo2Te4Se2", "space_group": "R3m", "property": "magnetic moments under pressure", "method": {"name": "r²SCAN+rVV10, from cells of slightly less and more volume with the shape and atoms relaxed, at 0 K", "program": "dft", "known_error": "In our tests of r²SCAN on three strongly magnetic metals, the net moment's fall with pressure was within 12% of the measured one in two of them, but three times too small in YFe₂, and in 29 crystals whose d ln m/d ln V was 1 or more, another meta-GGA found no magnetic order in half, and typically differed by a factor of two in the rest."}, "notes": ["Its molecules, chains or layers are only weakly bound to one another, so the modulus, and any slope per GPa, is rough.", "The values leave out spin–orbit coupling.", "The remaining notes are on the crystal's structure and ground state.", "The magnetic orders were compared without spin–orbit coupling, which is strong on Ta, and can change which is lowest."], "caution": "The crystal's structure or ground state is in some doubt; see the notes after the results.", "structure": {"cell": {"a": 3.508, "c": 61.976}, "sites": [["Ta", "3a", 0, 0, 0], ["Mo", "3a", 0, 0, 0.2244], ["Mo", "3a", 0, 0, 0.4431], ["Te", "3a", 0, 0, 0.0806], ["Te", "3a", 0, 0, 0.1389], ["Te", "3a", 0, 0, 0.5286], ["Te", "3a", 0, 0, 0.5869], ["Se", "3a", 0, 0, 0.3068], ["Se", "3a", 0, 0, 0.36]], "relaxed_in": "r²SCAN+rVV10", "starting_structure": "a calculated one from the Alexandria database"}, "values": {"log_moment_slope_with_log_volume": 1.26, "hydrostatic_bulk_modulus_GPa": 33.6}, "ground_state": {"method": "r²SCAN+rVV10", "program": "dft", "energy_above_hull_meV_per_atom": 1, "magnetic_order": "antiferromagnetic"}, "notes_on_the_results": {"notes": ["With 2% less and more volume (steps of 0.02 in ln V), and the shape and atoms relaxed, in the same magnetic order, the pressure changes by +0.74 and −0.60 GPa, which is a bulk modulus of 33.6 GPa. Each 1% of volume changes a by 0.13% and c by 0.73%.", "The integral of the spin density's size, which is 0.07 μB per atom, changes by −2.84% when squeezed and by +2.21% when stretched, so d ln m/d ln V is 1.26.", "The remaining notes are on the crystal's structure and ground state.", "The crystal's relaxation began in space group P3m1 with 9 atoms in the primitive cell, and didn't keep that symmetry.", "DFT often gives a metal weak moments that the real one lacks, so this one's may not be real.", "Against the structure on which the magnetic orders were first compared, the lowest one's relaxation strains the crystal by up to 5.2% and shifts atoms by up to 0.86 Å."]}, "run_times": {"this_property": ["r²SCAN+rVV10 relaxation in a fixed cell, 7 runs (36 atoms, 108 k-points, spin-polarised): from 5.5 min (3 steps) to 10 min (5 steps) on 16 vCPUs (AMD EPYC), summing to 57 min."]}}